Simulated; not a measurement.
{"formula": "InSnF3", "space_group": "Cmc2_1", "property": "relaxed structure and formation energy", "method": {"name": "r²SCAN+rVV10", "program": "dft", "known_error": "On layered crystals in our tests, it missed measured formation enthalpies by 0.08 eV per atom and volumes by 1.9% on average; but in 131 F-rich crystals, r²SCAN+rVV10, mostly without a U, made every volume smaller than the measured one, by 6% on average. Its competing phases and elements may have used any of our builds. Put on one zero, their energies agreed within 0.13 meV per atom in nine of ten, but about one magnetic run in fifty ended in another state."}, "notes": ["The values with spin–orbit coupling rest on a further run, with no atom moved. All the others leave it out.", "The hull is built from a list of measured and predicted phases of these elements, in the same method. Most of those were relaxed by a learned potential and then loosely by DFT, which in a few left the potential's cell as it was.", "A label such as F1 counts that element's sites, in the structure's order.", "The formation energy is relative to fcc In, grey Sn and F₂ molecules.", "Our list of phases has no other structure of this formula, so none was compared.", "The gap of a halide in r²SCAN+rVV10 is typically 25 to 35% too narrow, by our tests."], "caution": "Some of these results are doubtful; see the notes after them.", "structure": {"cell": {"a": 3.629, "b": 15.592, "c": 6.467}, "sites": [["In", "4a", 0, 0.1536, 0], ["Sn", "4a", 0, 0.413, 0.0034], ["F", "4a", 0, -0.0005, 0.5759], ["F", "4a", 0, 0.1676, 0.6311], ["F", "4a", 0, 0.4224, 0.3292]], "relaxed_in": "r²SCAN+rVV10", "before_relaxation": {"source": "a calculated one from the Alexandria database", "space_group": "Cmc2_1", "cell": {"a": 3.699, "b": 15.851, "c": 7.029}, "sites": [["In", "4a", 0, 0.1044, 0], ["Sn", "4a", 0, 0.3596, 0.0057], ["F", "4a", 0, 0.0437, 0.4697], ["F", "4a", 0, 0.1987, 0.6617], ["F", "4a", 0, 0.4235, 0.2741]]}}, "values": {"formation_energy_eV_per_atom": -2.157, "energy_above_hull_meV_per_atom": 116, "cohesive_energy_eV_per_atom": 3.91, "band_gap_eV": 2.59, "gap_is_direct": false, "least_direct_gap_eV": 2.68, "density_g_per_cm3": 5.27, "volume_Å3_per_atom": 18.29, "magnetic_order": "none", "formation_energy_with_spin_orbit_eV_per_atom": -2.147, "band_gap_with_spin_orbit_eV": 2.56, "least_direct_gap_with_spin_orbit_eV": 2.66, "dimensions_of_bonding": 2, "is_polar": true, "nearest_neighbours_Å": {"Sn–F": 2.11, "In–F": 2.4}, "neighbours": {"In": "4 F (1 at 2.40, 2 at 2.43 and 1 at 2.44 Å) [InF₄, all to one side, with angles of 66, 67, 96 and 107°]", "Sn": "6 F (5 at 2.11 to 2.36 and 1 at 2.80 Å)", "F1": "2 Sn at 2.32 Å and 1 In at 2.44 Å", "F2": "2 Sn at 2.36 Å and 1 In at 2.40 Å", "F3": "2 Sn at 2.11 and 2.80 Å and 2 In at 2.43 Å"}, "shortest_distances_of_other_pairs_Å": {"In–In": 3.63, "Sn–Sn": 3.63, "In–Sn": 3.83}, "lowest_mixture_of_other_formulas": [{"formula": "InF3", "space_group": "Pnma", "share_of_atoms": 0.8, "formation_energy_eV_per_atom": -2.841, "structure_is_by_analogy": true}, {"formula": "Sn", "share_of_atoms": 0.2}], "energy_above_that_mixture_meV_per_atom": 116}, "notes_on_the_results": {"notes": ["DFT reaches this structure both by itself and after a learned potential has taken the relaxation's first steps. No distortion of lower symmetry was looked for, except any that an order of spins or orbitals brings, so the crystal may be unstable against one.", "The crystal's relaxation moved far from the starting structure.", "Through its 4 F, In shares edges with 4 Sn, and corners with 2 In (In–F–In 96°). Through its 6 F, Sn shares edges with 4 In and 2 Sn, and corners with 2 Sn (Sn–F–Sn 118°).", "The strongest bonds, judged by their lengths, form layers, and the shortest contact between those is In–F at 3.43 Å.", "The InF₃ in the mixture lies 9 meV per atom below a measured form, which is in space group R-3c (COD 1535574).", "No moments survive from a start with parallel spins.", "The band gap is indirect, from a point near k = (0.32, 1, 0) to a point near k = (0, 0, 0.4). The least direct gap lies at a point near k = (0.5, 0, 0.5). Here k is in the reciprocal axes of the conventional cell."]}, "run_times": {"relaxation_and_ground_state": ["The learned potential PET-MAD, first guess at the structure, which DFT may not use (10 atoms): 11 s on 4 vCPUs (AMD EPYC).", "r²SCAN+rVV10 single point, 3 runs (10 atoms): from 10 s (48 k-points, spin-polarised) to 26 s (60 k-points, spin-polarised) on 4 vCPUs, summing to 51 s.", "r²SCAN+rVV10 relaxation, 5 runs (10 atoms): from 10 s (60 k-points, 2 steps) to 41 s (60 k-points, 15 steps) on 4 vCPUs, summing to 2.3 min.", "r²SCAN+rVV10 relaxation (10 atoms, 200 k-points, 2 steps): 7 s on 16 vCPUs (AMD EPYC).", "r²SCAN+rVV10 single point with band energies, 6 runs (10 atoms, 60 k-points): from 8 s (bands at 22 k-points) to 23 s (bands at 7 k-points) on 4 vCPUs, summing to 83 s.", "r²SCAN+rVV10+SOC single point with band energies (10 atoms, 36 k-points, bands at 13 k-points): 9 s on 16 vCPUs (AMD EPYC).", "Together these used 23 vCPU-minutes."]}}